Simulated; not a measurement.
{"formula": "KBiZn2Cl8", "space_group": "R-3", "property": "electric field gradients and quadrupole couplings", "method": {"name": "r²SCAN+rVV10", "program": "dft", "known_error": "In our tests on 74 crystals, 83 quadrupole couplings of various elements lay typically 10% from the measured ones, and within 25% four times in five, though small ones can be far off."}, "notes": ["The gradients are for atoms at rest. Vzz is the tensor's principal value of largest size. A coupling is the size of eQVzz/h, for the isotope's tabulated quadrupole moment Q (Stone, IAEA, INDC(NDS)-0833, 2021, and for Bi arXiv:2503.19488). A site's number counts its element's sites in the structure's order. The gradients are calculated with harder PAW data than usual, which can change the gradients at elements other than Bi by about a tenth.", "Spin–orbit coupling is left out, which can move the gradients at and beside Bi. In our tests it moved some heavy elements' by next to nothing, and Bi's in Bi₂Se₃ by over half.", "The remaining notes are on the crystal's structure and ground state.", "Without spin–orbit coupling, the gap in r²SCAN+rVV10 of a compound of Pb, Bi or Po can be far wider than the real one, as it is in PbTe and Bi₂Te₃.", "With spin–orbit coupling a gap in r²SCAN+rVV10 is usually too narrow, so it needn't be nearer the real one than the gap without."], "caution": "Some of these results are doubtful; see the notes after them.", "values": {"sites": {"K": {"Vzz_1e21_V_per_m2": 0.53, "asymmetry": 0.0, "isotope": "39K", "quadrupole_coupling_size_MHz": 0.775, "highest_NQR_line_MHz": 0.388}, "Bi": {"Vzz_1e21_V_per_m2": -1.2, "asymmetry": 0.0, "Vzz_axis": "along c", "isotope": "209Bi", "quadrupole_coupling_size_MHz": 12.2, "highest_NQR_line_MHz": 2.03}, "Zn": {"Vzz_1e21_V_per_m2": -5.09, "asymmetry": 0.0, "isotope": "67Zn", "quadrupole_coupling_size_MHz": 15.0, "highest_NQR_line_MHz": 4.5}, "Cl1": {"Vzz_1e21_V_per_m2": 12.7, "asymmetry": 0.0, "isotope": "35Cl", "quadrupole_coupling_size_MHz": 25.2, "highest_NQR_line_MHz": 12.6}, "Cl2": {"Vzz_1e21_V_per_m2": 11.9, "asymmetry": 0.8, "isotope": "35Cl", "quadrupole_coupling_size_MHz": 23.5, "highest_NQR_line_MHz": 12.9}}}, "structure": {"cell": {"a": 6.341, "c": 27.224}, "sites": [["K", "3a", 0, 0, 0], ["Bi", "3b", 0, 0, 0.5], ["Zn", "6c", 0, 0, 0.2548], ["Cl", "6c", 0, 0, 0.3349], ["Cl", "18f", 0.0091, 0.3177, 0.8911]], "relaxed_in": "r²SCAN+rVV10", "starting_structure": "a calculated one from the Alexandria database"}, "ground_state": {"method": "r²SCAN+rVV10", "program": "dft", "energy_above_hull_meV_per_atom": 44, "magnetic_order": "none"}, "notes_on_the_results": {"notes": ["By Löwdin's projections, Bi's p orbital along the axis of Vzz holds 0.60 electrons, and the two across it 0.59 each on average. These counts move charge from anions to cations, so they compare only between sites with like neighbours, and to about 0.03 electron. In our tests an imbalance of under 0.2 electron followed the gradient poorly.", "Where the asymmetry is near 1, Vzz's sign and axis say little."]}, "run_times": {"this_property": ["r²SCAN+rVV10 single point with electric field gradients (12 atoms, 196 k-points, 800 eV cutoff): 40 s on 16 vCPUs (Intel Xeon).", "r²SCAN+rVV10 single point (12 atoms, 196 k-points): 6 s on 16 vCPUs (AMD EPYC).", "Together these used 12 vCPU-minutes."]}}